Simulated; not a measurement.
{"formula": "La8SiTe4S3", "space_group": "R-3m", "property": "relaxed structure and formation energy", "method": {"name": "r²SCAN+rVV10", "program": "dft"}, "notes": ["A learned potential took the relaxation's first steps, and DFT finished it. No distortion of lower symmetry was looked for, except any that an order of spins or orbitals brings, so the crystal may be unstable against one.", "The values with spin–orbit coupling rest on a further run, with no atom moved. All the others leave it out.", "The hull is built from a list of measured and predicted phases of these elements, in the same method. Most of those were relaxed by a learned potential and then loosely by DFT, which in a few left the potential's cell as it was.", "The states at the Fermi level are averaged over about 0.1 eV.", "A label such as La1 counts that element's sites, in the structure's order.", "The formation energy is relative to double hcp La, diamond Si, trigonal Te and orthorhombic S₈.", "Our list of phases has no other structure of this formula, so none was compared."], "values": {"formation_energy_eV_per_atom": -1.973, "energy_above_hull_meV_per_atom": 13, "cohesive_energy_eV_per_atom": 5.59, "band_gap_eV": 0.0, "states_at_fermi_level_per_eV_per_atom": 0.47, "unenhanced_sommerfeld_coefficient_mJ_per_K2_per_mol_of_atoms": 1.1, "density_g_per_cm3": 6.03, "volume_Å3_per_atom": 30.04, "magnetic_order": "none", "formation_energy_with_spin_orbit_eV_per_atom": -1.97, "band_gap_with_spin_orbit_eV": 0.0, "states_at_fermi_level_with_spin_orbit_per_eV_per_atom": 0.47, "dimensions_of_bonding": 3, "is_polar": false, "nearest_neighbours_Å": {"La–S": 2.96, "La–Si": 2.97, "La–Te": 3.26}, "neighbours": {"La1": "3 S at 2.96 Å and 3 Te at 3.28 Å [LaS₃Te₃ octahedron, angles 83 to 94°]", "La2": "2 S at 2.97 Å, 1 Si at 2.97 Å and 3 Te (1 at 3.26 and 2 at 3.27 Å)", "Si": "6 La at 2.97 Å [octahedron, angles 86 to 94°]", "Te1": "6 La at 3.26 Å", "Te2": "6 La (4 at 3.27 and 2 at 3.28 Å)", "S": "6 La (2 at 2.96 and 4 at 2.97 Å)"}, "lowest_mixture_of_other_formulas": [{"formula": "La6SiTe5", "space_group": "C2/m", "share_of_atoms": 0.5, "formation_energy_eV_per_atom": -1.728, "structure_is_from": "Alexandria"}, {"formula": "LaS", "space_group": "Fm-3m", "share_of_atoms": 0.375, "formation_energy_eV_per_atom": -2.466, "structure_is_from": "the Materials Project"}, {"formula": "La3SiTe2", "space_group": "Fddd", "share_of_atoms": 0.125, "formation_energy_eV_per_atom": -1.576, "structure_is_from": "Alexandria"}], "energy_above_that_mixture_meV_per_atom": 13}, "structure": {"cell": {"a": 8.665, "c": 22.175}, "sites": [["La", "6c", 0, 0, 0.2622], ["La", "18h", 0.1666, 0.8334, 0.5946], ["Si", "3a", 0, 0, 0], ["Te", "3b", 0, 0, 0.5], ["Te", "9d", 0.5, 0, 0.5], ["S", "9e", 0.5, 0, 0]], "relaxed_in": "r²SCAN+rVV10", "before_relaxation": {"source": "a calculated one from the Alexandria database", "space_group": "R-3m", "cell": {"a": 8.689, "c": 22.263}, "sites": [["La", "6c", 0, 0, 0.2624], ["La", "18h", 0.1666, 0.8334, 0.5946], ["Si", "3a", 0, 0, 0], ["Te", "3b", 0, 0, 0.5], ["Te", "9d", 0.5, 0, 0.5], ["S", "9e", 0.5, 0, 0]]}}, "notes_on_the_results": {"notes": ["Through its 3 Te and 3 S, La1 shares edges with 12 La, and corners with 6 La (La–S/Te–La 180°). Through its 3 Te and 2 S, La2 shares edges with 8 La, and corners with 9 La (La–S/Te–La 83 to 180°). That count leaves out Si.", "The relaxed crystal is itself among the listed phases, one from Alexandria.", "No lower state came from starting with parallel spins."], "on_the_method": {"known_error": "On compounds with a large volume per atom in our tests, it missed measured formation enthalpies by 0.06 eV per atom and volumes by 1.7% on average. Its competing phases and elements may have used any of our builds. Put on one zero, their energies agreed within 0.13 meV per atom in nine of ten, but about one magnetic run in fifty ended in another state."}}, "run_times": {"relaxation_and_ground_state": ["The learned potential PET-MAD, first guess at the structure, which DFT may not use (16 atoms): 14 s on 4 vCPUs (AMD EPYC).", "r²SCAN+rVV10 single point, 2 runs (16 atoms): 18 s (4×4×4 k-mesh, light settings) and 23 s (25 k-points, spin-polarised) on 4 vCPUs (AMD EPYC).", "r²SCAN+rVV10 single point, 3 runs (16 atoms): from 10 s (4×4×4 k-mesh, spin-polarised, light settings) to 20 s (448 k-points) on 16 vCPUs (AMD EPYC), summing to 40 s.", "r²SCAN+rVV10 relaxation (16 atoms, 108 k-points, 4 steps): 11 s on 16 vCPUs (AMD EPYC).", "r²SCAN+rVV10 single point with band energies (16 atoms, 98 k-points, bands at 65 k-points): 16 s on 16 vCPUs (AMD EPYC).", "r²SCAN+rVV10 single point with density of states (16 atoms, 50 k-points, 400-point k-mesh for the density of states): 14 s on 16 vCPUs (AMD EPYC).", "r²SCAN+rVV10+SOC single point with density of states (16 atoms, 50 k-points, 400-point k-mesh for the density of states): 53 s on 16 vCPUs (AMD EPYC).", "Together these used 39 vCPU-minutes."]}}